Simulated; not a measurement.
{"title": "The resistivity that dilute Ni adds to WSi2", "method": "Plane-wave PAW DFT in our DFT code, at 570 eV with a Fermi–Dirac smearing of 0.1 eV. In a small cell of 81 sites, r²SCAN relaxed each defect from one or more shaken starts with no symmetry, and the lowest end was searched for lower electronic and magnetic states in each functional but LAK, which is run without spin, and only where r²SCAN finds no moment. A moment that gains under 0.01 eV is dropped. That form, and up to two within 0.2 eV of it, were then relaxed with their symmetry held in a large cell of 225 sites at the crystal's own lattice, which chose between them. The resistivity is that of a lone defect in the infinite metal, to all orders in the large cell's self-consistent potential (on 4×4×4 k-points), and is averaged over its equivalent sites and orientations. One at.% is one defect for each 100 of the crystal's atoms. PBEsol, RPBE and LAK take the same structure, scaled to their own volume of the crystal. It's the cold, dilute limit, with no phonons, clusters or Kondo effect, and with no spin–orbit coupling unless that is named.", "our tests": "In our r²SCAN tests on about ten symmetric defects in six good metals, a denser mesh or a smearing of 0.04 eV changed the resistivity by at most 2%, and a cell of half the size by at most 4% (or 5% for one very weak scatterer). On 28 impurities' places, about twice as many fresh starts of the same kinds found nothing lower by more than about 0.01 eV, but other kinds of start often did. The functionals' spread is no bound on the error. Where H, B, C, N, O, F, P, S, Cl or Ar stands for a host atom, it was also searched from farther off that site. That found a lower form or pair at about one site in five, as their records say. Other guests had that search only in a few roomy hosts. About 600 of the searched sites also had a wider search in VASP, which led to a still lower form or pair at about 4% of them, so some of the rest probably have one too.", "lab check": "This method passed its lab check on elemental metals. The main method differed from the measured residual resistivities of 67 solutes and vacancies, in 12 elemental metals, by 30% on average, where our limit for passing is 35%. The 6 vacancies were off by a factor of 1.6 on average (5 too high), and the 12 solutes in cobalt by a factor of 1.6 on average (11 too low). The worst was a magnetic solute, too low by a factor of 4.9 in r²SCAN, but within a quarter in three other functionals. The main method differed from 6 less certain values, among them Ru's only two, by a factor of 2.3 on average. We found no measurement for Rh, Ir or a compound.", "host": {"formula": "WSi2", "structure": "C11b", "space group": "I4/mmm (139)", "a, b and c in r²SCAN, Å": [3.212, 3.212, 7.804]}, "defects": [{"defect": "Ni on the W site", "the added resistivity in the dilute limit, in µΩ·cm per at.%, as a mean over directions": {"r²SCAN": 75.1, "PBEsol": 74.6, "RPBE": 71.7, "LAK": 71.5}, "the methods' range, as % of their mean": 5, "that resistivity along each axis, in r²SCAN": {"a": 98.5, "c": 28.3}, "that resistivity from the small cell, in r²SCAN": {"relaxed": 72.5, "with the host's atoms left on their sites": 81.4, "relaxed, with spin–orbit coupling": 76.3}, "the relaxed defect, in r²SCAN": {"nearest atoms' distances from it, Å (and those of their sites in the perfect crystal)": ["8 Si at 2.58 (2.61)", "2 Si at 2.62 (2.61)"], "largest move of a host atom, Å": 0.04, "swelling of the crystal at a fixed number of sites, Å³, from the stress": -2.3, "Bader charge, e": -0.11, "host atoms' median Bader charges, e": {"W": 0.1, "Si": -0.05}}, "search": {"starts": 1}, "doubts": ["Some of these results are doubtful; see the notes after them."], "notes_on_the_results": {"doubts": ["Defects add very much in this crystal, as they do in semimetals. The value is only the slope at vanishing concentration, with the pure, cold crystal's Fermi level. A whole at.% would shift and blur the bands, and may add far less, as it may at room temperature."]}}, {"defect": "Ni on the Si site", "the added resistivity in the dilute limit, in µΩ·cm per at.%, as a mean over directions": {"r²SCAN": 157.0, "PBEsol": 134.0, "RPBE": 143.0, "LAK": 173.0}, "the methods' range, as % of their mean": 26, "that resistivity along each axis, in r²SCAN": {"a": 188.0, "c": 96.0}, "that resistivity from the small cell, in r²SCAN": {"relaxed": 182.0, "with the host's atoms left on their sites": 211.0, "relaxed, with spin–orbit coupling": 212.0}, "the relaxed defect, in r²SCAN": {"nearest atoms' distances from it, Å (and those of their sites in the perfect crystal)": ["4 Si at 2.44 (2.60)", "1 Si at 2.50 (2.63)", "1 W at 2.66 (2.56)", "4 W at 2.70 (2.64)"], "largest move of a host atom, Å": 0.16, "distance from the site's middle, Å": 0.06, "swelling of the crystal at a fixed number of sites, Å³, from the stress": 0.1, "Bader charge, e": -0.33, "host atoms' median Bader charges, e": {"W": 0.1, "Si": -0.05}}, "search": {"starts": 1}, "doubts": ["Some of these results are doubtful; see the notes after them."], "notes_on_the_results": {"doubts": ["Defects add very much in this crystal, as they do in semimetals. The value is only the slope at vanishing concentration, with the pure, cold crystal's Fermi level. A whole at.% would shift and blur the bands, and may add far less, as it may at room temperature.", "The small cell's value is 16% higher, so the large one's may not have converged.", "Spin–orbit coupling, which these values lack, raises the small cell's by 16%.", "In r²SCAN, PBEsol, RPBE and LAK the program warns that the defect's disturbance fills the supercell."]}}], "where it sits": {"about": "Each place's energy over the lowest one's, in eV, with any host atom that it replaces returned to the crystal. Vibrations are left out, and this doesn't say how much dissolves. The energies depend on the host's chemical potentials, and are given at the two outer bounds, where one of its own point defects costs nothing. A compound that forms a second phase first can stop an eV or more short of either. A functional is left out if those defects lack it, or if in it they would form by themselves. A place that is lowest at both bounds is lowest at any composition, and otherwise these don't settle it.", "at the bound that is rich in W": {"on the W site": {"r²SCAN": 4.67, "PBEsol": 4.47, "RPBE": 4.23}, "on the Si site": {"r²SCAN": 0.0, "PBEsol": 0.0, "RPBE": 0.0}}, "at the bound that is rich in Si": {"on the W site": {"r²SCAN": 0.0, "PBEsol": 0.0, "RPBE": 0.0}, "on the Si site": {"r²SCAN": 3.59, "PBEsol": 3.42, "RPBE": 3.05}}, "halfway between those": {"on the W site": {"r²SCAN": 0.54, "PBEsol": 0.52, "RPBE": 0.59}, "on the Si site": {"r²SCAN": 0.0, "PBEsol": 0.0, "RPBE": 0.0}}}, "series": ["The resistivity of Ni in place of an atom in conductors for wiring (those whose own defects typically add over 60 µΩ·cm per at.%)", "The resistivity of foreign atoms on the W site of WSi2", "The resistivity of foreign atoms on the Si site of WSi2"], "structures, in r²SCAN": {"crystal": {"primitive vectors, Å": [[0.0, -3.2116, 0.0], [-3.2116, 0.0, 0.0], [1.6058, -1.6058, -3.902]], "atoms, Å": ["W 0 0 0", "Si -1.6058 -1.6058 -1.289", "Si 0 -3.2116 -2.6131"], "supercell, in primitive vectors": [[0, 5, 0], [-5, 0, 0], [-4, -1, 3]]}, "Ni on the W site": {"place in the crystal, Å": [0.0, 0.0, 0.0], "nearest atoms, from there": ["Ni 0 0 0", "Si 1.587 1.587 1.263", "Si -1.587 1.587 1.263", "Si 1.587 -1.587 1.263", "Si -1.587 -1.587 1.263", "Si -1.587 1.587 -1.263", "Si 1.587 1.587 -1.263", "Si -1.587 -1.587 -1.263", "Si 1.587 -1.587 -1.263", "Si 0 0 2.62", "Si 0 0 -2.62", "W 0 -3.228 0", "W 0 3.228 0", "W -3.228 0 0", "W 3.228 0 0", "Si 0 3.217 2.602", "Si 3.217 0 2.602", "Si -3.217 0 2.602", "Si 0 -3.217 2.602", "Si 0 3.217 -2.602", "Si -3.217 0 -2.602", "Si 3.217 0 -2.602", "Si 0 -3.217 -2.602"]}, "Ni on the Si site": {"place in the crystal, Å": [-1.606, -1.606, -1.289], "nearest atoms, from there": ["Ni 0 0 -0.057", "Si 0 0 2.439", "Si 1.499 1.499 -1.269", "Si -1.499 1.499 -1.269", "Si 1.499 -1.499 -1.269", "Si -1.499 -1.499 -1.269", "W 1.645 -1.645 1.316", "W -1.645 -1.645 1.316", "W 1.645 1.645 1.316", "W -1.645 1.645 1.316", "W 0 0 -2.715", "Si 0 -3.175 0.004", "Si 0 3.175 0.004", "Si -3.175 0 0.004", "Si 3.175 0 0.004", "Si 0 3.207 2.582", "Si -3.207 0 2.582", "Si 3.207 0 2.582", "Si 0 -3.207 2.582", "W 0 3.219 -2.615", "W 3.219 0 -2.615", "W -3.219 0 -2.615", "W 0 -3.219 -2.615", "Si 1.596 1.596 3.892", "Si -1.596 1.596 3.892", "Si 1.596 -1.596 3.892", "Si -1.596 -1.596 3.892"]}}, "run_times": ["r²SCAN relaxation of the perfect crystal in our DFT code (3 atoms): 11 s on 8 vCPUs (AMD EPYC).", "r²SCAN relaxations from several starts, without symmetry, in our DFT code, 2 runs (81 atoms): 821 to 918 s each on 16 vCPUs (Intel Xeon, Intel Xeon 6975P-C).", "r²SCAN search for lower electronic states in our DFT code, 2 runs (81 atoms): 552 to 1,615 s each on 16 vCPUs (Intel Xeon, Intel Xeon 6975P-C).", "PBEsol stresses of the perfect crystal, for its volume, in our DFT code (3 atoms): 13 s on 8 vCPUs (AMD EPYC).", "PBEsol search for lower electronic states in our DFT code, 2 runs (81 atoms): 181 to 228 s each on 16 vCPUs (Intel Xeon 6975P-C).", "RPBE stresses of the perfect crystal, for its volume, in our DFT code (3 atoms): 18 s on 8 vCPUs (AMD EPYC).", "RPBE search for lower electronic states in our DFT code, 2 runs (81 atoms): 146 to 261 s each on 16 vCPUs (AMD EPYC, Intel Xeon).", "r²SCAN relaxation in our DFT code, 2 runs (225 atoms): 149 to 318 s each on 16 vCPUs (Intel Xeon).", "r²SCAN residual resistivity in our DFT code, 5 runs (81 to 225 atoms): 66 to 296 s each on 16 vCPUs (AMD EPYC, AMD EPYC 9R45, Intel Xeon).", "PBEsol residual resistivity in our DFT code (225 atoms): 375 s on 16 vCPUs (Intel Xeon 6975P-C).", "RPBE residual resistivity in our DFT code (225 atoms): 334 s on 16 vCPUs (Intel Xeon).", "LAK stresses of the perfect crystal, for its volume, in our DFT code (3 atoms): 16 s on 8 vCPUs (AMD EPYC).", "LAK residual resistivity in our DFT code (225 atoms): 765 s on 16 vCPUs (AMD EPYC 9755).", "r²SCAN+SOC residual resistivity in our DFT code, 2 runs (81 atoms): 545 to 806 s each on 16 vCPUs (Intel Xeon 6975P-C).", "r²SCAN single point on the perfect supercell in our DFT code, 2 runs (81 to 225 atoms): 11 to 48 s each on 16 vCPUs (AMD EPYC).", "PBEsol single point on the perfect supercell in our DFT code (225 atoms): 42 s on 16 vCPUs (AMD EPYC).", "RPBE single point on the perfect supercell in our DFT code (225 atoms): 44 s on 16 vCPUs (AMD EPYC).", "r²SCAN stresses of the perfect crystal, for its volume, in our DFT code (3 atoms): 19 s on 8 vCPUs (AMD EPYC).", "r²SCAN residual resistivity in our DFT code, in which at least one calculation stopped for want of memory: 925 s on 16 vCPUs (Intel Xeon).", "r²SCAN residual resistivity in our DFT code (225 atoms): 27 s on one H100.", "PBEsol residual resistivity in our DFT code, in which at least one calculation stopped for want of memory: 353 s on 16 vCPUs (Intel Xeon 6975P-C).", "PBEsol residual resistivity in our DFT code (225 atoms): 25 s on one H100.", "RPBE residual resistivity in our DFT code, in which at least one calculation stopped for want of memory: 496 s on 16 vCPUs (Intel Xeon).", "RPBE residual resistivity in our DFT code (225 atoms): 31 s on one H100.", "LAK residual resistivity in our DFT code, in which at least one calculation stopped for want of memory: 755 s on 16 vCPUs (AMD EPYC 9755).", "LAK residual resistivity in our DFT code (225 atoms): 33 s on one H100."]}